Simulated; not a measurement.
{"series": "Reduction of Sn(IV) with 4 × L, at a net charge of 0, to Sn(II), with no proton", "what_changes": "the ligand L", "about": "These values are gathered from the members' own records, and the series may have further members that aren't given here. A pair of members is compared in the methods that have both. The methods disagree on it if two put it in opposite orders, each by more than any stated margin, and it's otherwise too close to tell if one is within that margin. Signs are counted likewise. A percentage is null where the mean size is within the margin. Agreement between methods doesn't show that they're right.", "quantities": [{"quantity": "standard potential against the hydrogen electrode, in V, with 12 outer waters", "methods_and_checks": ["Single points in def2-TZVPD and SMD water, with any CCSD(T) in a local approximation (DLPNO) and near its basis limit, on B3LYP-D4's structures and vibrations of the lowest forms that a learned potential proposed, at 25 °C. Any CCSD(T) has ωB97M-V's outer waters. All methods share their arrangements, which scatter by about 6 kJ/mol a solute, so small differences between members may be chance. Against 76 potentials that were measured, or follow from measured constants, ωB97M-V's values with 12 outer waters were 0.20 V off on average (34% of their mean size), with a mean error of +0.12. The other methods' average misses were: PBE0-D3(BJ) 0.19, r²SCAN-D4 0.31, CCSD(T) 0.08 (on 12). Between like-charged cases that differ only in the ion or the ligand, the 104 changes were off by 35% of their measured mean size, and 96% of the 83 of 0.2 V or more had the right sign. Within one oxidation state, the 46 changes were off by 14% of their measured mean size, and 100% of the 35 of 0.2 V or more had the right sign. The check of ωB97M-V, whose marks were 0.3 V, 50% and 85%, was passed."], "members": [{"member": "chloride", "note": "[SnCl₄(H₂O)₂] + 2 e⁻ ⇌ [SnCl₄]²⁻ + 2 H₂O. Its record lists a doubt.", "ωB97M-V": -0.01, "PBE0-D3(BJ)": 0.14, "r²SCAN-D4": -0.02, "CCSD(T)": -0.07}, {"member": "fluoride", "note": "[SnF₄(H₂O)₂] + 2 e⁻ ⇌ [SnF₄]²⁻ + 2 H₂O.", "ωB97M-V": -0.14, "PBE0-D3(BJ)": -0.07, "r²SCAN-D4": -0.17, "CCSD(T)": -0.27}], "agreement": {"margin": 0.05, "all methods": {"on_each_member's_sign": {"agree": 1, "disagree": 1}, "on_each_pair's_order": {"agree": 1, "disagree": 0}}, "PBE0-D3(BJ) against ωB97M-V": {"on_each_member's_sign": {"agree": 1, "disagree": 0, "too_close_to_tell": 1}, "on_each_pair's_order": {"agree": 1, "disagree": 0}, "mean_difference": 0.11, "mean_absolute_difference_as_percent_of_the_mean_size": 146.7, "mean_absolute_difference_in_changes_between_members_as_percent_of_their_mean_size": 61.5}, "r²SCAN-D4 against ωB97M-V": {"on_each_member's_sign": {"agree": 1, "disagree": 0, "too_close_to_tell": 1}, "on_each_pair's_order": {"agree": 1, "disagree": 0}, "mean_difference": -0.02, "mean_absolute_difference_as_percent_of_the_mean_size": 26.7, "mean_absolute_difference_in_changes_between_members_as_percent_of_their_mean_size": 15.4}, "CCSD(T) against ωB97M-V": {"on_each_member's_sign": {"agree": 1, "disagree": 0, "too_close_to_tell": 1}, "on_each_pair's_order": {"agree": 1, "disagree": 0}, "mean_difference": -0.095, "mean_absolute_difference_as_percent_of_the_mean_size": 126.7, "mean_absolute_difference_in_changes_between_members_as_percent_of_their_mean_size": 53.8}}}, {"quantity": "standard potential against the hydrogen electrode, in V, with no outer waters", "methods_and_checks": ["Single points in def2-TZVPD and SMD water, with any CCSD(T) in a local approximation (DLPNO) and near its basis limit, on B3LYP-D4's structures and vibrations of the lowest forms that a learned potential proposed, at 25 °C. Each species' form was chosen by ωB97M-V, allowing for outer waters, and so needn't be its lowest without them, or in another method. Against 76 potentials that were measured, or follow from measured constants, ωB97M-V's values with no outer waters were 0.47 V off on average (83% of their mean size), with a mean error of +0.43. The other methods' average misses were: PBE0-D3(BJ) 0.36, r²SCAN-D4 0.27, LC-ωPBE-D3(BJ) 0.44, CCSD(T) 0.29 (on 12). Between like-charged cases that differ only in the ion or the ligand, the 104 changes were off by 29% of their measured mean size, and 99% of the 83 of 0.2 V or more had the right sign. Within one oxidation state, the 46 changes were off by 18% of their measured mean size, and 100% of the 35 of 0.2 V or more had the right sign. The check of ωB97M-V, whose marks were 0.3 V, 50% and 85%, was missed."], "members": [{"member": "chloride", "note": "[SnCl₄(H₂O)₂] + 2 e⁻ ⇌ [SnCl₄]²⁻ + 2 H₂O. Its record lists a doubt.", "ωB97M-V": 0.27, "PBE0-D3(BJ)": 0.17, "r²SCAN-D4": 0.1, "LC-ωPBE-D3(BJ)": -0.02, "CCSD(T)": 0.11}, {"member": "fluoride", "note": "[SnF₄(H₂O)₂] + 2 e⁻ ⇌ [SnF₄]²⁻ + 2 H₂O.", "ωB97M-V": -0.09, "PBE0-D3(BJ)": -0.19, "r²SCAN-D4": -0.3, "LC-ωPBE-D3(BJ)": -0.32, "CCSD(T)": -0.32}], "agreement": {"margin": 0.05, "all methods": {"on_each_member's_sign": {"agree": 1, "disagree": 0, "too_close_to_tell": 1}, "on_each_pair's_order": {"agree": 1, "disagree": 0}}, "PBE0-D3(BJ) against ωB97M-V": {"on_each_member's_sign": {"agree": 2, "disagree": 0}, "on_each_pair's_order": {"agree": 1, "disagree": 0}, "mean_difference": -0.1, "mean_absolute_difference_as_percent_of_the_mean_size": 55.6, "mean_absolute_difference_in_changes_between_members_as_percent_of_their_mean_size": 0.0}, "r²SCAN-D4 against ωB97M-V": {"on_each_member's_sign": {"agree": 2, "disagree": 0}, "on_each_pair's_order": {"agree": 1, "disagree": 0}, "mean_difference": -0.19, "mean_absolute_difference_as_percent_of_the_mean_size": 105.6, "mean_absolute_difference_in_changes_between_members_as_percent_of_their_mean_size": 11.1}, "LC-ωPBE-D3(BJ) against ωB97M-V": {"on_each_member's_sign": {"agree": 1, "disagree": 0, "too_close_to_tell": 1}, "on_each_pair's_order": {"agree": 1, "disagree": 0}, "mean_difference": -0.26, "mean_absolute_difference_as_percent_of_the_mean_size": 144.4, "mean_absolute_difference_in_changes_between_members_as_percent_of_their_mean_size": 16.7}, "CCSD(T) against ωB97M-V": {"on_each_member's_sign": {"agree": 2, "disagree": 0}, "on_each_pair's_order": {"agree": 1, "disagree": 0}, "mean_difference": -0.195, "mean_absolute_difference_as_percent_of_the_mean_size": 108.3, "mean_absolute_difference_in_changes_between_members_as_percent_of_their_mean_size": 19.4}}}]}